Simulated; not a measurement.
{"film": "amorphous Ga–Zn oxide (Ga:Zn = 1:5)", "defect": "an oxygen vacancy", "method": "Plane-wave PAW DFT in VASP 6.6.1, with the potentials In_d, Ga_d_GW, Zn, O and H, at 450 eV, in a periodic amorphous cell of about 72 metal atoms, made self-consistent at the one k-point (¼, ¼, ¼). Each run begins with a rough one in PBEsol, which in a charged cell gives a BRMIX warning, as it starts from neutral atoms. Every run is a single point at a structure that r²SCAN relaxed in our DFT code, in a cell that a learned potential had quenched. A defect's structure is a minimum from a search about one site. It needn't be the lowest there, nor its charge the stable one. The cell has one defect for about 100 O, and a uniform background cancels any charge. Its O are matched to the perfect film's by the least movement, which also names any vacant site, and a distance from the defect is from the nearest of that site and its H. The O K edge is the absorption of X-rays by one O's 1s electron, in the dipole approximation, as the mean of three polarisations. The cell is made self-consistent, without spin, with a whole 1s electron or half of one taken from that O and from the cell, in the meta-GGA r²SCAN or LAK. With that density held, the empty levels are found at four special k-points. A line's energy is its level, plus the cost in total energy of the whole hole in the same functional, plus one constant for each method, which puts crystalline ZnO's highest peak at 537.6 eV, the median of seven published spectra, which span 1.1 eV. Lines are Gaussians, 1 eV wide at half height, and there are no vibrations or excitations of a second electron. Everything is for 528 to 548 eV. The edge is where the cross-section first reaches 0.25 Mb, the mean energy is weighted by it, and a peak is a maximum that stands out by 3% of the highest. An initial-state shift is the depth of r²SCAN's 1s level with no hole, less the mean in the perfect cell. For that, the levels of the half of the atoms that lie furthest from the defect are aligned with the perfect cell's. The O is the hydroxyl's, or at a vacancy the one within 4 Å whose level the vacancy changes most, up or down. It's compared with the O at the same site of the perfect film. A film's spectrum would be the mean over all its O. In, Ga and Zn count as bonded to O within 2.65, 2.35 and 2.5 Å, and to H within 2.45, 2.2 and 2.25, and H to O within 1.3. Sites with no such form, which can be most of them, give no value. Two sites that lead to one form count once, and a quantity is over those that have it in all its methods.", "film's_making": "The film is modelled by 7 cubic, periodic and stoichiometric cells of 150 atoms, with no surface and no hydrogen of their own. A learned potential cooled each from a melt, at 30 K/ps from 1,900 to 700 K, at no pressure. Most compositions were cooled more slowly, but those like this one then tend to crystallise. 1 more of this film's cells was dropped for beginning to crystallise. r²SCAN relaxed the cells to zero pressure, though a cube keeps a shear stress of about 1 GPa, and aged them: it put a vacancy (neutral, and +2) or a proton at each O, or a hydride beside each metal atom, relaxed, undid that and relaxed again, and kept any form that was over 0.04 eV lower with no O–O or metal–metal bond. A wider search can still find lower ones. A sputtered or ALD film isn't made so, and its structure may differ.", "known_errors": "At three sites in r²SCAN with a whole hole, a 3×3×3 mesh in place of the four k-points changed the cross-section by 1% on average, and moved the edge and peaks by at most 0.1 eV, though a faint peak can come or go. No larger cell was tried, and no second code has repeated a spectrum.", "lab_check": "Six measured peaks of crystalline β-Ga₂O₃, In₂O₃ and Mg(OH)₂ were compared with our nearest ones. On the scale that we had fixed beforehand, from the highest peaks of ZnO and MgO, r²SCAN's with a whole hole were 1.0 eV off on average, or 30% of the peaks' spacing, which misses our bar of 15%. That matched different peaks of MgO, so after seeing the spectra we set the scale here on ZnO alone. On it the miss is 0.5 eV (15%) with a whole hole in either functional, which is no fresh test. Half a hole does as well on the oxides, but gives no separate first peak in the hydroxide. The heights weren't checked, and we found no measured spectrum of a film like these or of a defect.", "summary_of": "O K edges", "density_g/cm³": 5.27, "cells": 7, "the change from the perfect film in the edge of the most changed O within 4 Å at charge +2, in eV": {"values": 29, "how_many_of_those_are_of_a_form_that": {"leaves a lasting rearrangement of the film": 12, "lies over another that a wider search found at its site": 4}, "mean": {"r²SCAN, whole hole": -0.22, "r²SCAN, half a hole": -0.25, "LAK, whole hole": -0.29}, "standard_deviation": {"r²SCAN, whole hole": 0.38, "LAK, whole hole": 0.39}, "least": {"r²SCAN, whole hole": -1.16, "r²SCAN, half a hole": -1.02, "LAK, whole hole": -1.3}, "most": {"r²SCAN, whole hole": 0.43, "r²SCAN, half a hole": 0.36, "LAK, whole hole": 0.3}, "mean_by_the_atom's_neighbours,_or_for_a_hydroxyl's_H_by_its_O's": {"GaZn2 (5 values)": {"r²SCAN, whole hole": -0.32, "LAK, whole hole": -0.38}, "GaZn3 (12 values)": {"r²SCAN, whole hole": -0.22, "r²SCAN, half a hole": -0.29, "LAK, whole hole": -0.3}, "Zn3 (3 values)": {"r²SCAN, whole hole": -0.53, "r²SCAN, half a hole": -0.43, "LAK, whole hole": -0.6}, "Zn4 (7 values)": {"r²SCAN, whole hole": -0.01, "r²SCAN, half a hole": -0.05, "LAK, whole hole": -0.06}}}, "the change from the perfect film in the edge of the most changed O within 4 Å at charge 0, in eV": {"values": 28, "how_many_of_those_are_of_a_form_that": {"leaves a lasting rearrangement of the film": 2}, "mean": {"r²SCAN, whole hole": -0.29, "r²SCAN, half a hole": -0.38, "LAK, whole hole": -0.28}, "standard_deviation": {"r²SCAN, whole hole": 0.17, "r²SCAN, half a hole": 0.2, "LAK, whole hole": 0.18}, "least": {"r²SCAN, whole hole": -0.61, "r²SCAN, half a hole": -0.92, "LAK, whole hole": -0.68}, "most": {"r²SCAN, whole hole": -0.05, "r²SCAN, half a hole": -0.13, "LAK, whole hole": -0.05}, "mean_by_the_atom's_neighbours,_or_for_a_hydroxyl's_H_by_its_O's": {"GaZn2 (8 values)": {"r²SCAN, half a hole": -0.42}, "GaZn3 (6 values)": {"r²SCAN, half a hole": -0.45}, "Zn3 (3 values)": {"r²SCAN, whole hole": -0.31, "r²SCAN, half a hole": -0.3, "LAK, whole hole": -0.31}, "Zn4 (9 values)": {"r²SCAN, whole hole": -0.2, "r²SCAN, half a hole": -0.31, "LAK, whole hole": -0.17}}}, "the change from the perfect film in the mean energy of the most changed O within 4 Å at charge +2, in eV": {"values": 29, "how_many_of_those_are_of_a_form_that": {"leaves a lasting rearrangement of the film": 12, "lies over another that a wider search found at its site": 4}, "mean": {"r²SCAN, whole hole": 0.03, "r²SCAN, half a hole": -0.03, "LAK, whole hole": 0.01}, "standard_deviation": {"r²SCAN, whole hole": 0.2, "r²SCAN, half a hole": 0.2, "LAK, whole hole": 0.2}, "least": {"r²SCAN, whole hole": -0.26, "r²SCAN, half a hole": -0.36, "LAK, whole hole": -0.3}, "most": {"r²SCAN, whole hole": 0.47, "r²SCAN, half a hole": 0.41, "LAK, whole hole": 0.47}, "mean_by_the_atom's_neighbours,_or_for_a_hydroxyl's_H_by_its_O's": {"GaZn2 (5 values)": {"r²SCAN, whole hole": 0.13, "r²SCAN, half a hole": 0.05, "LAK, whole hole": 0.11}, "GaZn3 (12 values)": {"r²SCAN, whole hole": 0.02, "r²SCAN, half a hole": -0.04, "LAK, whole hole": 0.01}, "Zn3 (3 values)": {"r²SCAN, whole hole": 0.04, "r²SCAN, half a hole": 0.0, "LAK, whole hole": 0.0}, "Zn4 (7 values)": {"r²SCAN, whole hole": 0.01, "r²SCAN, half a hole": -0.04, "LAK, whole hole": -0.01}}}, "the change from the perfect film in the mean energy of the most changed O within 4 Å at charge 0, in eV": {"values": 28, "how_many_of_those_are_of_a_form_that": {"leaves a lasting rearrangement of the film": 2}, "mean": {"r²SCAN, whole hole": 0.03, "r²SCAN, half a hole": -0.04, "LAK, whole hole": 0.03}, "standard_deviation": {"r²SCAN, whole hole": 0.15, "r²SCAN, half a hole": 0.17, "LAK, whole hole": 0.15}, "least": {"r²SCAN, whole hole": -0.27, "r²SCAN, half a hole": -0.43, "LAK, whole hole": -0.28}, "most": {"r²SCAN, half a hole": 0.28}, "mean_by_the_atom's_neighbours,_or_for_a_hydroxyl's_H_by_its_O's": {"GaZn2 (8 values)": {"r²SCAN, whole hole": 0.1, "r²SCAN, half a hole": 0.04, "LAK, whole hole": 0.1}, "GaZn3 (6 values)": {"r²SCAN, whole hole": -0.11, "r²SCAN, half a hole": -0.21, "LAK, whole hole": -0.11}, "Zn3 (3 values)": {"r²SCAN, whole hole": 0.09, "r²SCAN, half a hole": 0.03, "LAK, whole hole": 0.06}, "Zn4 (9 values)": {"r²SCAN, whole hole": 0.05, "r²SCAN, half a hole": -0.02, "LAK, whole hole": 0.06}}}, "the edge of the most changed O within 4 Å at charge +2, in eV": {"values": 29, "how_many_of_those_are_of_a_form_that": {"leaves a lasting rearrangement of the film": 12, "lies over another that a wider search found at its site": 4}, "mean": {"r²SCAN, whole hole": 531.9, "r²SCAN, half a hole": 531.78, "LAK, whole hole": 531.73}, "standard_deviation": {"r²SCAN, whole hole": 0.43, "r²SCAN, half a hole": 0.39, "LAK, whole hole": 0.45}, "least": {"r²SCAN, whole hole": 530.92, "r²SCAN, half a hole": 531.04, "LAK, whole hole": 530.74}, "most": {"r²SCAN, whole hole": 532.67, "r²SCAN, half a hole": 532.5, "LAK, whole hole": 532.49}, "mean_by_the_atom's_neighbours,_or_for_a_hydroxyl's_H_by_its_O's": {"GaZn2 (5 values)": {"r²SCAN, whole hole": 531.64, "r²SCAN, half a hole": 531.55, "LAK, whole hole": 531.48}, "GaZn3 (12 values)": {"r²SCAN, whole hole": 532.08, "r²SCAN, half a hole": 531.95, "LAK, whole hole": 531.92}, "Zn3 (3 values)": {"r²SCAN, whole hole": 531.37, "r²SCAN, half a hole": 531.31, "LAK, whole hole": 531.11}, "Zn4 (7 values)": {"r²SCAN, whole hole": 531.98, "r²SCAN, half a hole": 531.77, "LAK, whole hole": 531.78}}}, "the edge of the most changed O within 4 Å at charge 0, in eV": {"values": 28, "how_many_of_those_are_of_a_form_that": {"leaves a lasting rearrangement of the film": 2}, "mean": {"r²SCAN, whole hole": 531.9, "r²SCAN, half a hole": 531.73, "LAK, whole hole": 531.8}, "standard_deviation": {"r²SCAN, whole hole": 0.38, "r²SCAN, half a hole": 0.45, "LAK, whole hole": 0.4}, "least": {"r²SCAN, whole hole": 531.16, "r²SCAN, half a hole": 530.86, "LAK, whole hole": 530.94}, "mean_by_the_atom's_neighbours,_or_for_a_hydroxyl's_H_by_its_O's": {"GaZn2 (8 values)": {"r²SCAN, whole hole": 531.86, "r²SCAN, half a hole": 531.71, "LAK, whole hole": 531.79}, "GaZn3 (6 values)": {"r²SCAN, whole hole": 532.26, "r²SCAN, half a hole": 532.14, "LAK, whole hole": 532.18}, "Zn3 (3 values)": {"r²SCAN, whole hole": 531.47, "r²SCAN, half a hole": 531.36, "LAK, whole hole": 531.34}, "Zn4 (9 values)": {"r²SCAN, whole hole": 531.81, "r²SCAN, half a hole": 531.57, "LAK, whole hole": 531.69}}}, "the mean energy of the most changed O within 4 Å at charge +2, in eV": {"values": 29, "how_many_of_those_are_of_a_form_that": {"leaves a lasting rearrangement of the film": 12, "lies over another that a wider search found at its site": 4}, "mean": {"r²SCAN, whole hole": 538.66, "r²SCAN, half a hole": 538.9, "LAK, whole hole": 538.59}, "standard_deviation": {"r²SCAN, whole hole": 0.18, "r²SCAN, half a hole": 0.2, "LAK, whole hole": 0.18}, "least": {"r²SCAN, whole hole": 538.31, "r²SCAN, half a hole": 538.53, "LAK, whole hole": 538.25}, "most": {"r²SCAN, whole hole": 539.04, "r²SCAN, half a hole": 539.34, "LAK, whole hole": 538.99}, "mean_by_the_atom's_neighbours,_or_for_a_hydroxyl's_H_by_its_O's": {"GaZn2 (5 values)": {"r²SCAN, whole hole": 538.68, "r²SCAN, half a hole": 538.89, "LAK, whole hole": 538.61}, "GaZn3 (12 values)": {"r²SCAN, whole hole": 538.61, "r²SCAN, half a hole": 538.89, "LAK, whole hole": 538.56}, "Zn3 (3 values)": {"r²SCAN, whole hole": 538.73, "r²SCAN, half a hole": 538.9, "LAK, whole hole": 538.6}, "Zn4 (7 values)": {"r²SCAN, whole hole": 538.68, "r²SCAN, half a hole": 538.87, "LAK, whole hole": 538.58}}}, "the mean energy of the most changed O within 4 Å at charge 0, in eV": {"values": 28, "how_many_of_those_are_of_a_form_that": {"leaves a lasting rearrangement of the film": 2}, "mean": {"r²SCAN, whole hole": 538.71, "r²SCAN, half a hole": 538.93, "LAK, whole hole": 538.65}, "standard_deviation": {"r²SCAN, whole hole": 0.14, "r²SCAN, half a hole": 0.16, "LAK, whole hole": 0.14}, "least": {"r²SCAN, whole hole": 538.42, "r²SCAN, half a hole": 538.59, "LAK, whole hole": 538.37}, "most": {"r²SCAN, whole hole": 538.99, "r²SCAN, half a hole": 539.25, "LAK, whole hole": 538.96}, "mean_by_the_atom's_neighbours,_or_for_a_hydroxyl's_H_by_its_O's": {"GaZn2 (8 values)": {"r²SCAN, whole hole": 538.72, "r²SCAN, half a hole": 538.96, "LAK, whole hole": 538.67}, "GaZn3 (6 values)": {"r²SCAN, whole hole": 538.69, "r²SCAN, half a hole": 538.96, "LAK, whole hole": 538.64}, "Zn3 (3 values)": {"r²SCAN, whole hole": 538.7, "r²SCAN, half a hole": 538.87, "LAK, whole hole": 538.6}, "Zn4 (9 values)": {"r²SCAN, whole hole": 538.73, "r²SCAN, half a hole": 538.91, "LAK, whole hole": 538.66}}}}